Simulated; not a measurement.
{"material": "amorphous Hf₀.₈Al₀.₂O₁.₁₆N₀.₅ on 4H-SiC", "family": "amorphous insulators on GaN and silicon carbide", "design": {"channel": "4H-SiC", "host": "Hf", "guest": "Al", "share": 0.2, "nitrogen": 0.3}, "what": "one cell of amorphous Hf₀.₈Al₀.₂O₁.₁₆N₀.₅", "formula": "Al8Hf32N20O46", "method": "Quenched from the melt with the learned potential PET-MAD, which also gave the vibrations, and relaxed with its cell in r²SCAN (our DFT code). The gap with vibrations is from one snapshot, so its difference from the gap at rest is noisy. A gap is at Γ. It passes over one filled level for every 20 anions, and up to as many empty ones that are spread over fewer than ten atoms. The optical permittivity is from r²SCAN in VASP.", "check_against_measurements": {"summary": "Barriers for holes were compared with 18 photoemission values from three groups, mostly of simple oxides on GaN. A change of insulator within one group's values was 0.63 eV off, against 1.03 eV for predicting no change, but among the metal oxides alone it was hardly better than predicting no change. Barriers for electrons failed the same check (1.6 eV off, no better than no change), and oxynitrides, the interface's own dipole and the other properties are unchecked.", "properties": {"barrier for holes": {"bar": "missed, with an error in a change of 0.63 eV, where 0.5 was allowed and predicting no change gives 1.03", "least_change_taken_as_resolved": "0.65 eV"}}, "failed": {"barrier for electrons": "an error in a change of 1.63 eV, against a bar of 0.50 and 1.60 for predicting no change"}}, "known_limit": "Against 12 measured cases on GaN and SiC, ten of this method's conduction edges were within about 0.8 eV, as often high as low. MgO's was about 3 eV too low, and that of an oxide of Al and Ti 1.5 eV too high. So a change in the barrier for electrons between insulators was no better than predicting none.", "caveats": ["By our own rule, a cell is partly crystallised if its cations' strongest Bragg peak is over half a perfect crystal's. Glassy ones have 0.15 to 0.4 of it, and some lie between.", "The hybrid's gaps of these glasses can miss those of real films by about 2 eV either way. Silica's is 9.9 eV against a measured 8.9 (Afanas'ev and Stesmans, 2000), and MgO's barriers on GaN are 2.3 eV for holes and 0.1 for electrons, against a measured 1.2 and 2.8 (Supardan and colleagues, 2019)."], "quench_ps": 13.8, "partly_crystallised": false, "density_g_cm3": 8.583, "optical_permittivity_zz": 4.805, "gap_ev": {"r2scan": 3.269, "hse06": 4.095, "dielectric_dependent_pbe0": 4.508, "dielectric_dependent_pbe0_with_vibrations": 4.378}, "cations": {"Al": {"anions_around": 4.375, "median_bond_angstrom": 1.811}, "Hf": {"anions_around": 6.125, "median_bond_angstrom": 2.12}}, "largest_force_left_ev_angstrom": 0.03, "structure_from_learned_potential": {"lattice_angstrom": [[11.028, 0.0, 0.0], [0.0, 11.028, 0.0], [0.0, 0.0, 11.028]], "sites_fractional": [["Al", 0.1033, 0.3989, 0.5482], ["O", 0.382, 0.4056, 0.9681], ["O", 0.0765, 0.1167, 0.1821], ["Hf", 0.983, 0.9674, 0.5758], ["Hf", 0.0169, 0.8924, 0.8581], ["O", 0.3865, 0.4487, 0.224], ["N", 0.6059, 0.2808, 0.0995], ["Hf", 0.844, 0.4872, 0.4309], ["O", 0.8757, 0.93, 0.2328], ["O", 0.3491, 0.4757, 0.6075], ["O", 0.1586, 0.3659, 0.1248], ["O", 0.1181, 0.5541, 0.6016], ["O", 0.1996, 0.9035, 0.9137], ["N", 0.8086, 0.1695, 0.3897], ["Hf", 0.9674, 0.2325, 0.3286], ["Al", 0.2108, 0.0368, 0.2269], ["Hf", 0.4879, 0.8289, 0.1507], ["O", 0.4793, 0.1597, 0.927], ["Al", 0.2683, 0.6096, 0.6586], ["Hf", 0.2838, 0.3604, 0.7917], ["N", 0.934, 0.4112, 0.256], ["Al", 0.2931, 0.4473, 0.0927], ["Hf", 0.2566, 0.8112, 0.4143], ["Hf", 0.5337, 0.344, 0.262], ["O", 0.8436, 0.9012, 0.4607], ["O", 0.8396, 0.6706, 0.3414], ["O", 0.0601, 0.7154, 0.8853], ["Hf", 0.332, 0.4992, 0.4128], ["N", 0.9577, 0.3476, 0.4862], ["O", 0.6327, 0.2206, 0.6153], ["N", 0.4867, 0.9317, 0.0009], ["O", 0.647, 0.4571, 0.7568], ["Hf", 0.9653, 0.8002, 0.3223], ["Hf", 0.8269, 0.4104, 0.8485], ["N", 0.6488, 0.0047, 0.7697], ["Hf", 0.7806, 0.3724, 0.1266], ["O", 0.0533, 0.1023, 0.4529], ["N", 0.8521, 0.6069, 0.5782], ["N", 0.8582, 0.5928, 0.8229], ["Hf", 0.8125, 0.2406, 0.5671], ["Al", 0.262, 0.9116, 0.6934], ["O", 0.5757, 0.5668, 0.5583], ["Al", 0.2021, 0.7126, 0.1789], ["Hf", 0.7157, 0.9216, 0.6188], ["Hf", 0.0618, 0.2397, 0.0367], ["Hf", 0.2175, 0.1306, 0.538], ["O", 0.2591, 0.6505, 0.3158], ["Hf", 0.7928, 0.6927, 0.967], ["N", 0.1297, 0.0214, 0.6867], ["N", 0.3897, 0.9844, 0.7674], ["Hf", 0.0445, 0.1789, 0.7605], ["Hf", 0.7353, 0.008, 0.3519], ["Hf", 0.5558, 0.0963, 0.0916], ["O", 0.3589, 0.6862, 0.5184], ["Hf", 0.5074, 0.1283, 0.7174], ["O", 0.5163, 0.1598, 0.2831], ["N", 0.1881, 0.2134, 0.8971], ["O", 0.3957, 0.8889, 0.316], ["O", 0.6599, 0.7262, 0.8544], ["O", 0.8394, 0.5867, 0.1104], ["N", 0.8715, 0.0868, 0.6712], ["O", 0.1998, 0.5813, 0.0666], ["N", 0.9442, 0.3846, 0.9957], ["N", 0.611, 0.9959, 0.4857], ["N", 0.6836, 0.4562, 0.2738], ["O", 0.7194, 0.3941, 0.5163], ["N", 0.959, 0.0847, 0.917], ["O", 0.9221, 0.3164, 0.7256], ["O", 0.1951, 0.396, 0.4151], ["Hf", 0.0157, 0.5086, 0.1274], ["N", 0.1706, 0.2799, 0.6496], ["O", 0.271, 0.1039, 0.3594], ["Hf", 0.3196, 0.0485, 0.9356], ["Hf", 0.9824, 0.6573, 0.6953], ["O", 0.5607, 0.7088, 0.3481], ["O", 0.3252, 0.7608, 0.088], ["O", 0.6967, 0.4601, 0.9814], ["O", 0.7187, 0.0588, 0.0032], ["O", 0.8843, 0.8541, 0.9856], ["O", 0.21, 0.7587, 0.7031], ["O", 0.1633, 0.8753, 0.2509], ["O", 0.4039, 0.1482, 0.556], ["O", 0.2427, 0.5422, 0.8103], ["O", 0.0761, 0.8206, 0.4672], ["Hf", 0.8754, 0.0282, 0.0755], ["Hf", 0.5439, 0.3904, 0.6038], ["O", 0.6146, 0.9619, 0.2143], ["N", 0.4532, 0.3078, 0.7538], ["O", 0.4045, 0.7238, 0.835], ["N", 0.9274, 0.8384, 0.7036], ["Hf", 0.5578, 0.3435, 0.9192], ["O", 0.0429, 0.6852, 0.2006], ["Hf", 0.6917, 0.6352, 0.2462], ["Hf", 0.5262, 0.857, 0.8302], ["Hf", 0.4506, 0.0455, 0.4076], ["Al", 0.7721, 0.0988, 0.8371], ["N", 0.6016, 0.7839, 0.6337], ["O", 0.3238, 0.0665, 0.1179], ["O", 0.7178, 0.2498, 0.8562], ["O", 0.8721, 0.2016, 0.146], ["Al", 0.5253, 0.7075, 0.5072], ["O", 0.469, 0.3758, 0.4318], ["O", 0.6321, 0.7219, 0.0985], ["Hf", 0.246, 0.7044, 0.912], ["Hf", 0.7003, 0.6245, 0.6915], ["O", 0.2984, 0.9409, 0.5356]]}, "structure_after_r2scan": {"lattice_angstrom": [[10.932, 0.033, 0.034], [0.033, 11.017, -0.15], [0.034, -0.15, 11.156]], "sites_fractional": [["Al", 0.104, 0.3972, 0.5505], ["O", 0.3802, 0.4087, 0.9682], ["O", 0.085, 0.1236, 0.187], ["Hf", 0.9847, 0.966, 0.5759], ["Hf", 0.0144, 0.8897, 0.8587], ["O", 0.3851, 0.4475, 0.2262], ["N", 0.6022, 0.2831, 0.099], ["Hf", 0.8428, 0.4868, 0.4341], ["O", 0.8777, 0.9305, 0.228], ["O", 0.3493, 0.4763, 0.6094], ["O", 0.1588, 0.3657, 0.1221], ["O", 0.1196, 0.5539, 0.6004], ["O", 0.1969, 0.9055, 0.9177], ["N", 0.8108, 0.1699, 0.3899], ["Hf", 0.9711, 0.2323, 0.3291], ["Al", 0.2177, 0.0391, 0.2268], ["Hf", 0.4893, 0.8321, 0.1427], ["O", 0.4765, 0.1618, 0.9264], ["Al", 0.2696, 0.6125, 0.6612], ["Hf", 0.2814, 0.3627, 0.795], ["N", 0.9364, 0.409, 0.2559], ["Al", 0.2935, 0.4477, 0.095], ["Hf", 0.2619, 0.8132, 0.4083], ["Hf", 0.5343, 0.3455, 0.2645], ["O", 0.8471, 0.9054, 0.4561], ["O", 0.8431, 0.672, 0.3441], ["O", 0.0595, 0.7147, 0.8853], ["Hf", 0.3298, 0.4991, 0.4152], ["N", 0.9575, 0.3484, 0.4869], ["O", 0.6317, 0.2202, 0.6152], ["N", 0.4849, 0.93, 0.9951], ["O", 0.647, 0.4555, 0.7586], ["Hf", 0.9658, 0.8038, 0.3205], ["Hf", 0.8268, 0.4098, 0.8494], ["N", 0.6471, 0.0038, 0.7658], ["Hf", 0.7811, 0.3711, 0.1258], ["O", 0.0532, 0.1043, 0.4582], ["N", 0.851, 0.6071, 0.5818], ["N", 0.8583, 0.5917, 0.8241], ["Hf", 0.8129, 0.2405, 0.5673], ["Al", 0.262, 0.9106, 0.6879], ["O", 0.5728, 0.5665, 0.569], ["Al", 0.2037, 0.712, 0.1777], ["Hf", 0.7164, 0.9211, 0.613], ["Hf", 0.0599, 0.2356, 0.0397], ["Hf", 0.2183, 0.1313, 0.5407], ["O", 0.2596, 0.6497, 0.3133], ["Hf", 0.7879, 0.6874, 0.9702], ["N", 0.1314, 0.0237, 0.6837], ["N", 0.3873, 0.9855, 0.7664], ["Hf", 0.0448, 0.1785, 0.7629], ["Hf", 0.7375, 0.01, 0.3473], ["Hf", 0.5488, 0.1, 0.0905], ["O", 0.3568, 0.6854, 0.5182], ["Hf", 0.5072, 0.1291, 0.7186], ["O", 0.5231, 0.1612, 0.2872], ["N", 0.1856, 0.212, 0.8974], ["O", 0.4017, 0.8907, 0.3107], ["O", 0.6555, 0.7238, 0.8589], ["O", 0.8395, 0.5858, 0.113], ["N", 0.869, 0.0861, 0.6714], ["O", 0.2014, 0.5806, 0.0669], ["N", 0.9419, 0.3809, 0.997], ["N", 0.614, 0.9915, 0.4805], ["N", 0.6858, 0.4561, 0.2763], ["O", 0.7184, 0.3945, 0.519], ["N", 0.9556, 0.081, 0.9173], ["O", 0.9218, 0.316, 0.725], ["O", 0.197, 0.3896, 0.4185], ["Hf", 0.0163, 0.5075, 0.1298], ["N", 0.1695, 0.2807, 0.6535], ["O", 0.2731, 0.1026, 0.3622], ["Hf", 0.3191, 0.0478, 0.9342], ["Hf", 0.9847, 0.6559, 0.6963], ["O", 0.5653, 0.7027, 0.3592], ["O", 0.3258, 0.7608, 0.085], ["O", 0.6964, 0.4611, 0.9832], ["O", 0.7109, 0.0614, 0.9955], ["O", 0.8773, 0.8503, 0.9822], ["O", 0.2022, 0.7613, 0.7018], ["O", 0.1687, 0.8778, 0.2491], ["O", 0.4061, 0.1484, 0.5578], ["O", 0.2375, 0.5442, 0.8098], ["O", 0.0801, 0.8233, 0.4616], ["Hf", 0.863, 0.0247, 0.0699], ["Hf", 0.5409, 0.3899, 0.6062], ["O", 0.6203, 0.9649, 0.2041], ["N", 0.4514, 0.3089, 0.7561], ["O", 0.3984, 0.7234, 0.8202], ["N", 0.9297, 0.8385, 0.7017], ["Hf", 0.5563, 0.3446, 0.9204], ["O", 0.0433, 0.6873, 0.1989], ["Hf", 0.6934, 0.635, 0.25], ["Hf", 0.5262, 0.8558, 0.8226], ["Hf", 0.4536, 0.048, 0.4073], ["Al", 0.7716, 0.0982, 0.8325], ["N", 0.602, 0.7846, 0.6382], ["O", 0.3339, 0.0709, 0.1192], ["O", 0.716, 0.2495, 0.8549], ["O", 0.8703, 0.1972, 0.1454], ["Al", 0.5249, 0.7042, 0.5135], ["O", 0.4705, 0.3802, 0.4326], ["O", 0.629, 0.7159, 0.1026], ["Hf", 0.2455, 0.7068, 0.9122], ["Hf", 0.6995, 0.6232, 0.6964], ["O", 0.3039, 0.9394, 0.5343]]}, "run_times": ["r²SCAN and HSE06 on the channel's crystal in our DFT code (8 atoms): 8 s on 16 vCPUs (Intel Xeon).", "melt, quench and vibrations of the glass with PET-MAD, 6 runs (106 atoms): 945 to 2,847 s each on 4 vCPUs (AMD EPYC, Intel Xeon).", "r²SCAN relaxation of the glass in our DFT code, 6 runs (106 atoms): 215 to 670 s each on 16 vCPUs (AMD EPYC, Intel Xeon).", "levels of the glass in our DFT code, once with HSE06 and twice with dielectric-dependent PBE0, 6 runs (106 atoms): 436 to 1,176 s each on 16 vCPUs (AMD EPYC, Intel Xeon).", "melt and quench of the insulator on the channel with PET-MAD, 10 runs (279 atoms): 593 to 1,929 s each on 16 vCPUs (AMD EPYC, Intel Xeon).", "r²SCAN relaxation of the stack in our DFT code, 10 runs (375 atoms): 245 to 558 s each on 16 vCPUs (AMD EPYC, Intel Xeon)."]}